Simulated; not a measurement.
{"formula": "CuFe(PO4)2", "space_group": "P1", "property": "magnetic ground state among collinear orders", "method": {"name": "r²SCAN+U (U = 3 eV on Cu and 2.5 eV on Fe)", "program": "dft", "known_error": "On oxides and halides with a U in our tests, it told rightly whether a magnet has a net moment or is an antiferromagnet in 158 of 184, missed measured ordered moments by 0.3 μB on average, and gave an order to 10 of 11 that really have none. Its competing phases and elements may have used any of our builds. Put on one zero, their energies agreed within 0.13 meV per atom in nine of ten, but about one magnetic run in fifty ended in another state."}, "notes": ["The moments are spins alone, and a site's is that within a sphere whose radius is about 0.4 of its atom's shortest bond.", "A label such as Cu2 counts that element's sites, in the structure's order.", "The polarisation is averaged over about 0.1 eV.", "With a U, an order of the d orbitals can distort a crystal far more than it really does."], "caution": "Some of these results are doubtful; see the notes after them.", "structure": {"cell": {"a": 8.215, "b": 8.319, "c": 8.465, "alpha": 117.88, "beta": 91.78, "gamma": 118.67}, "sites": [["Cu", "1a", 0, 0, 0], ["Cu", "1a", 0.1416, 0.7201, 0.8714], ["Cu", "1a", 0.6399, 0.7144, 0.3576], ["Fe", "1a", 0.2837, 0.4259, 0.7144], ["Fe", "1a", 0.5014, 0.0076, 0.4988], ["Fe", "1a", 0.7827, 0.4262, 0.2215], ["P", "1a", 0.0819, 0.9249, 0.3249], ["P", "1a", 0.1987, 0.5014, 0.3867], ["P", "1a", 0.3861, 0.2019, 0.9041], ["P", "1a", 0.597, 0.9285, 0.1045], ["P", "1a", 0.6927, 0.5057, 0.6153], ["P", "1a", 0.8967, 0.2292, 0.8187], ["O", "1a", 0.0257, 0.5265, 0.3747], ["O", "1a", 0.0377, 0.8711, 0.1226], ["O", "1a", 0.0397, 0.4051, 0.7846], ["O", "1a", 0.1205, 0.1415, 0.4806], ["O", "1a", 0.1574, 0.2856, 0.2295], ["O", "1a", 0.2421, 0.5518, 0.5882], ["O", "1a", 0.2445, 0.0279, 0.9413], ["O", "1a", 0.2528, 0.9039, 0.3518], ["O", "1a", 0.2937, 0.3197, 0.8828], ["O", "1a", 0.3862, 0.7438, 0.9569], ["O", "1a", 0.3879, 0.681, 0.3865], ["O", "1a", 0.4367, 0.0946, 0.733], ["O", "1a", 0.5365, 0.5068, 0.7063], ["O", "1a", 0.5649, 0.3979, 0.0838], ["O", "1a", 0.6148, 0.1449, 0.1774], ["O", "1a", 0.6199, 0.902, 0.2713], ["O", "1a", 0.6689, 0.5338, 0.45], ["O", "1a", 0.678, 0.2931, 0.5475], ["O", "1a", 0.7189, 0.0335, 0.6417], ["O", "1a", 0.7423, 0.9166, 0.0015], ["O", "1a", 0.8541, 0.3388, 0.9949], ["O", "1a", 0.8923, 0.7468, 0.3284], ["O", "1a", 0.9011, 0.6931, 0.7659], ["O", "1a", 0.9861, 0.1017, 0.8292]], "relaxed_in": "r²SCAN+U (U = 3 eV on Cu and 2.5 eV on Fe)", "starting_structure": "a calculated one from the Alexandria database"}, "values": {"magnetic_order": "ferrimagnetic", "kind_of_order_is_decided_in_this_method": false, "net_moment_μB_per_formula_unit": 3.0, "magnetisation_T": 0.25, "site_moments_μB": {"Cu2": -0.78, "Cu1": -1.07, "Cu3": -0.77, "Fe3": 3.83, "Fe2": 3.94, "Fe1": 3.89, "O4": 0.07, "O9": -0.23, "O13": 0.08, "O5": -0.1, "O24": -0.47, "O20": -0.13, "O21": 0.08, "O15": 0.04, "O12": 0.05, "O18": 0.06, "O8": 0.06, "O19": -0.04, "O2": -0.13, "O7": -0.12, "O23": -0.15}, "spin_polarisation_at_fermi_level_percent": 99, "whole_band_gap_of_the_insulating_spin_eV": 2.69, "list_of_orders": [{"order": "the ground state's order (spins opposed in none of the Cu1–Cu2 pairs at 2.88 Å, all of the Cu3–Fe3 pairs at 2.94 Å, all of the Cu3–Fe2 pairs at 2.95 Å and none of the Fe1–Fe2 pairs at 4.34 Å)", "energy_meV_per_magnetic_atom": -41}, {"order": "spins opposed in none of the Cu1–Cu2 pairs at 2.88 Å, all of the Cu3–Fe3 pairs at 2.94 Å, all of the Cu3–Fe2 pairs at 2.95 Å and all of the Fe1–Fe2 pairs at 4.34 Å", "energy_meV_per_magnetic_atom": -40}, {"order": "spins opposed in all of the Cu1–Cu2 pairs at 2.88 Å, none of the Cu3–Fe3 pairs at 2.94 Å, none of the Cu3–Fe2 pairs at 2.95 Å and none of the Fe1–Fe2 pairs at 4.34 Å", "energy_meV_per_magnetic_atom": -37}, {"order": "parallel spins", "energy_meV_per_magnetic_atom": 0}]}, "ground_state": {"method": "r²SCAN+U", "program": "dft", "energy_above_hull_meV_per_atom": 113}, "notes_on_the_results": {"notes": ["By their coarse meshes of k-points, the list's energies can be several meV off.", "The crystal's relaxation moved far from the starting structure.", "The crystal's relaxation began in space group R3 with 36 atoms in the primitive cell, and didn't keep that symmetry.", "Another structure of this formula, one from Alexandria in space group P2_1/m, lies 22 meV per atom below the crystal.", "The magnetic order is undecided, since the lowest states are too close to rank with confidence. One of them has opposed spins and no net moment, and the values are for another. Spins are parallel out to 2.88 Å, and opposed in all of the Cu3–Fe3 pairs at 2.94 Å and in all of the Cu3–Fe2 pairs at 2.95 Å.", "This is the lowest state found from 62 collinear starts. The list's distances and energies, per Cu or Fe atom, are from rougher runs with fewer k-points, on one structure close to the final one. With the two compared states relaxed and with the full k-points, this state lies 33 meV per Cu or Fe atom below parallel spins. The list leaves out further states, from −24 up.", "The electrons with a U may settle in several states, and this is the lowest that a search found in this cell. The orbitals with a U have less symmetry than the starting structure, and the atoms were free to follow. A run that starts from free atoms' orbitals, with high parallel spins, ends instead in another metallic state. That lies 9 meV per atom above the lowest state that a search of the orbitals finds, with both on a starting guess that a learned potential had relaxed and DFT hadn't.", "The ground state's Fermi level lies about 0.3 eV below a gap of about 0.5 eV, with 1 hole between them for every 36 atoms. It is a half-metal, with its gap in the minority spin.", "The crystal comes out as a metal with its U, which suits insulators: a U favours moments, and an order of charges or orbitals that would open a gap can be missed."]}}